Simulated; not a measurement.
{"formula": "Li3Pu2TiS6", "space_group": "C2/m", "property": "orbital make-up of the electronic states", "method": {"name": "r²SCAN, with Löwdin's projections of the states", "program": "our DFT code", "known_error": "In our tests on 61 crystals, our DFT code and VASP agreed within 0.05 eV on a centre and 1 point on a share nine times in ten, but another choice of orbitals often changes a share by 10 to 60% of itself, and typically moves a centre by 0.1 eV, or by 0.3 for an early metal's d and 0.7 for a metal's p."}, "notes": ["Our DFT code projects the states on free atoms' orbitals, made orthogonal by Löwdin's method, and our own script averages over energy, so counts and shares are approximate.", "A shell's centre is the mean energy of the middle 80% of its filled states, over all its element's atoms, and its marks are the means around their 10% and 90% points. Its count includes its share of the bonds, so a formally empty shell has one too.", "In reality the 5f states of Pu are much changed by spin–orbit coupling and by correlation, which are left out, so their figures are only a rough guide.", "The shares of the highest filled and the lowest empty state are means over any states that are degenerate with them. Those within 0.3 eV can differ, since a flatter band nearby can outweigh that state.", "The rest of the states lies in shells that aren't named, such as most elements' outer s, or in no orbital, as between the atoms. Most metals' empty p shells aren't projected on, so their neighbours' counts and shares take in part of that weight.", "The d shell of Pu is wide enough to take in part of the neighbours' states, so its weight in the filled states can be too high.", "The remaining notes are on the crystal's structure and ground state.", "A partly filled 5f shell has several states in r²SCAN, and a calculation can end in one that is up to 0.1 eV per atom above the lowest, with another gap and another ranking of the magnetic orders.", "r²SCAN puts the filled 5f levels of plutonium too high and the empty ones too low, so the real gap may be much wider than r²SCAN's.", "r²SCAN can choose the wrong magnetic order, or give one to a crystal that really has none."], "caution": "The crystal's structure or ground state is in some doubt; see the notes after the results.", "values": {"filled_shells": {"Pu 6d": {"electrons_per_atom": 2.1, "centre_eV": null, "lower_mark_eV": null, "upper_mark_eV": -2.5}, "Pu 5f": {"electrons_per_atom": 5.3, "centre_eV": -0.87, "lower_mark_eV": -2.4, "upper_mark_eV": -0.2}, "Ti 3d": {"electrons_per_atom": 2.6, "centre_eV": -2.57, "lower_mark_eV": null, "upper_mark_eV": -0.1}, "S 3p": {"electrons_per_atom": 4.8, "centre_eV": -3.37, "lower_mark_eV": -4.7, "upper_mark_eV": -2.2}}, "shares_within_0.3_eV_of_the_valence_band_top_percent": {"Pu 5f": 71, "Ti 3d": 20, "S 3p": 6, "Pu 6d": 2, "the rest": 1}, "shares_within_0.3_eV_of_the_conduction_band_bottom_percent": {"Pu 5f": 57, "Ti 3d": 27, "Pu 6d": 8, "S 3p": 5, "the rest": 3}, "shares_of_the_highest_filled_state_percent": {"Ti 3d": 58, "Pu 5f": 29, "S 3p": 8, "Pu 6d": 3, "the rest": 2}, "shares_of_the_lowest_empty_state_percent": {"Ti 3d": 58, "Pu 6d": 21, "S 3p": 8, "Pu 5f": 6, "the rest": 7}, "other_spins_edge_below_the_valence_band_top_eV": 1.87, "other_spins_edge_above_the_conduction_band_bottom_eV": 0.55, "top_and_bottom_have_opposite_spins": false}, "structure": {"cell": {"a": 6.654, "b": 11.736, "c": 6.498, "beta": 109.24}, "sites": [["Li", "2a", 0, 0, 0], ["Li", "4g", 0, 0.3534, 0], ["Pu", "4h", 0, 0.1674, 0.5], ["Ti", "2d", 0, 0.5, 0.5], ["S", "4i", 0.2646, 0, 0.7423], ["S", "8j", 0.2301, 0.3475, 0.7454]], "relaxed_in": "r²SCAN", "starting_structure": "a calculated one from the Alexandria database"}, "ground_state": {"method": "r²SCAN", "program": "our DFT code", "energy_above_hull_meV_per_atom": 38, "magnetic_order": "ferromagnetic", "kind_of_order_is_decided_in_this_method": false}, "notes_on_the_results": {"notes": ["Part of Pu 6d lies far down, among the s bands, which pull its lower mark down to −13.2 eV, and can pull its centre too, which comes out at −5.63 eV, so neither is given as a value.", "Part of Ti 3d lies far down, among the s bands, which pull its lower mark down to −6.4 eV, so that isn't given as a value.", "Energies are from the valence-band top, and states are counted down to −12 eV, or −17 for Pu 6d, Ti 3d and S 3p. A shell may have gaps between its marks, so its centre is a mean and needn't be a level. Weight in a distant band can pull a mark far out, and the centre too.", "The remaining notes are on the crystal's structure and ground state.", "The ground state's moments on plutonium are the spins alone, without the orbital moments that spin–orbit coupling brings. The real moments on plutonium, and their order, may be quite different, or they may vanish.", "The magnetic order is undecided, since an order that lay near or below parallel spins in rougher runs has no final run on this structure.", "A distortion to a lower symmetry strains the crystal by up to 1.2% and shifts atoms by up to 0.07 Å, which is averaged out in the structure that is given.", "A further run with spin–orbit coupling ended with markedly other moments than the ground state's, which may or may not be the coupling's doing."]}, "run_times": {"this_property": ["Our DFT code, r²SCAN single point with density of states, with its SCF unconverged (48 atoms, 36 k-points, 240-point k-mesh for the density of states, spin-polarised): 10 min on 16 vCPUs (AMD EPYC).", "Our DFT code, r²SCAN single point with density of states (48 atoms, 36 k-points, 240-point k-mesh for the density of states, spin-polarised): 27 min on 32 vCPUs (Intel Xeon).", "Our DFT code, r²SCAN single point with density of states (48 atoms, 120 k-points, 240-point k-mesh for the density of states, spin-polarised): 76 min on 16 vCPUs (Intel Xeon).", "Together these used 38 vCPU-hours."]}}